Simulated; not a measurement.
{"formula": "K2NaI3", "space_group": "Immm", "property": "relaxed structure and formation energy", "method": {"name": "r²SCAN+rVV10", "program": "our DFT code"}, "notes": ["A learned potential took the relaxation's first steps, and DFT finished it. No distortion of lower symmetry was looked for, except any that an order of spins or orbitals brings, so the crystal may be unstable against one.", "The values with spin–orbit coupling rest on a further run, with no atom moved. All the others leave it out. In our tests on six compounds, our DFT code and VASP differed by 0.01 eV per atom on average in the coupling's effect on the formation energy.", "The hull is built from a list of measured and predicted phases of these elements, in the same method. Most of those were relaxed by a learned potential and then loosely by DFT, which in a few left the potential's cell as it was.", "A label such as I1 counts that element's sites, in the structure's order.", "The formation energy is relative to bcc K, bcc Na and solid I₂.", "Our list of phases has no other structure of this formula, so none was compared.", "The gap of a halide in r²SCAN+rVV10 is typically 25 to 35% too narrow, by our tests.", "With spin–orbit coupling a gap in r²SCAN+rVV10 is usually too narrow, so it needn't be nearer the real one than the gap without."], "values": {"formation_energy_eV_per_atom": -1.605, "energy_above_hull_meV_per_atom": 14, "cohesive_energy_eV_per_atom": 2.83, "band_gap_eV": 4.38, "gap_is_direct": true, "least_direct_gap_eV": 4.38, "density_g_per_cm3": 3.37, "volume_Å3_per_atom": 39.54, "magnetic_order": "none", "formation_energy_with_spin_orbit_eV_per_atom": -1.591, "band_gap_with_spin_orbit_eV": 4.08, "least_direct_gap_with_spin_orbit_eV": 4.08, "dimensions_of_bonding": 3, "is_polar": false, "nearest_neighbours_Å": {"Na–I": 3.25, "K–I": 3.44}, "neighbours": {"K": "6 I (4 at 3.44 and 2 at 3.51 Å) [KI₆ octahedron, angles 86 to 93°]", "Na": "6 I (4 at 3.25 and 2 at 3.43 Å) [NaI₆ octahedron, angles 86 to 94°]", "I1": "2 Na at 3.43 Å and 4 K at 3.44 Å", "I2": "2 Na at 3.25 Å and 4 K (2 at 3.44 and 2 at 3.51 Å)"}, "lowest_mixture_of_other_formulas": [{"formula": "KI", "space_group": "Fm-3m", "share_of_atoms": 0.667, "formation_energy_eV_per_atom": -1.693, "structure_is_from": "the Materials Project"}, {"formula": "NaI", "space_group": "Fm-3m", "share_of_atoms": 0.333, "formation_energy_eV_per_atom": -1.472, "structure_is_from": "the Materials Project"}], "energy_above_that_mixture_meV_per_atom": 14}, "structure": {"cell": {"a": 4.772, "b": 6.858, "c": 14.501}, "sites": [["K", "4i", 0, 0, 0.3295], ["Na", "2a", 0, 0, 0], ["I", "2d", 0.5, 0, 0.5], ["I", "4j", 0.5, 0, 0.1524]], "relaxed_in": "r²SCAN+rVV10", "before_relaxation": {"source": "a calculated one from the Alexandria database", "space_group": "Immm", "cell": {"a": 4.856, "b": 7.014, "c": 14.841}, "sites": [["K", "4i", 0, 0, 0.33], ["Na", "2a", 0, 0, 0], ["I", "2d", 0.5, 0, 0.5], ["I", "4j", 0.5, 0, 0.152]]}}, "notes_on_the_results": {"notes": ["Through its 6 I, Na shares edges with 2 Na, and corners with 2 Na (Na–I–Na 180°). That count leaves out K.", "The relaxed crystal is itself among the listed phases, one from Alexandria.", "No moments survive from a start with parallel spins.", "The band gap is direct, at Γ."], "on_the_method": {"known_error": "On compounds with a large volume per atom in our tests, it missed measured formation enthalpies by 0.06 eV per atom and volumes by 1.7% on average. Its competing phases and elements may have used any of our builds. Put on one zero, their energies agreed within 0.13 meV per atom in nine of ten, but about one magnetic run in fifty ended in another state."}}, "run_times": {"relaxation_and_ground_state": ["The learned potential PET-MAD, first guess at the structure, which DFT may not use (6 atoms): 16 s on 4 vCPUs (AMD EPYC).", "Our DFT code, r²SCAN+rVV10 single point, 2 runs (6 atoms): 3 s (24 k-points) and 18 s (48 k-points, spin-polarised) on 4 vCPUs.", "Our DFT code, r²SCAN+rVV10 relaxation (6 atoms, 48 k-points, 5 steps): 7 s on 4 vCPUs (AMD EPYC).", "Our DFT code, r²SCAN+rVV10 relaxation (6 atoms, 160 k-points, 2 steps): 13 s on 16 vCPUs (Intel Xeon).", "Our DFT code, r²SCAN+rVV10 single point with band energies, 2 runs (6 atoms, 48 k-points): 6 s (bands at 62 k-points) and 7 s (bands at 4 k-points) on 4 vCPUs.", "Our DFT code, r²SCAN+rVV10+SOC single point with band energies (6 atoms, 24 k-points, bands at 8 k-points): 19 s on 4 vCPUs (Intel Xeon).", "Our DFT code, r²SCAN+rVV10+SOC single point with band energies (6 atoms, 24 k-points, with a search for the band edges over many further k-points): 8 s on 16 vCPUs (Intel Xeon).", "Together these used 11 vCPU-minutes."]}}